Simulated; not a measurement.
{"formula": "EuNpO4", "space_group": "R-3m", "property": "Mössbauer parameters", "of": {"nucleus": "151Eu"}, "method": {"name": "r²SCAN", "program": "dft", "known_error": "In our tests its isomer shifts missed 26 measured ones by 1.3 mm/s on average, of a range of 14."}, "notes": ["The parameters are for atoms at rest. Velocities are for the γ ray of 21.54 keV. They are calculated without the U, on the structure and in the magnetic order that r²SCAN+U gave. The coupling is eQVzz, for the ground level's tabulated quadrupole moment Q of +903 mb (Stone, IAEA, INDC(NDS)-0833, 2021).", "The isomer shift is against EuF₃, from the density at the nucleus by a straight line that is fitted to the measured shifts of 26 sites. It spreads the shifts of Eu(II) about half as widely again as they are measured. For Eu(III) it has held only in oxides and a fluoride. Beside Cl and Br, r²SCAN left that ion partly divalent, and its shift 4 mm/s too low. We haven't compared this nucleus's calculated couplings with measured ones.", "Spin–orbit coupling is left out, which can move the gradients at and beside Eu and Np. In our tests it moved some heavy elements' by next to nothing, and Bi's in Bi₂Se₃ by over half.", "The gradients are those of the magnetic state, whose order, uneven filling of the orbitals or slight distortion can give a site a gradient or an asymmetry that the structure's symmetry forbids.", "In a metal, Eu that is really trivalent or of intermediate valence can come out too nearly divalent, with a shift that is several mm/s too low.", "The remaining notes are on the crystal's structure and ground state.", "r²SCAN can make the volume of a compound of divalent Eu 5% too small. It also binds trivalent Eu too weakly, by about 0.6 eV for each Eu atom beyond its usual error, in our test against measurement.", "The ground state's moments on neptunium are the spins alone, without the orbital moments that spin–orbit coupling brings. The real moments on neptunium, and their order, may be quite different, or they may vanish.", "r²SCAN+U can choose the wrong magnetic order, or give one to a crystal that really has none."], "caution": "The crystal's structure or ground state is in some doubt; see the notes after the results.", "values": {"sites": {"Eu": {"isomer_shift_mm_per_s": -0.5, "quadrupole_coupling_mm_per_s": null}}}, "structure": {"cell": {"a": 3.9, "c": 17.916}, "sites": [["Eu", "3a", 0, 0, 0], ["Np", "3b", 0, 0, 0.5], ["O", "6c", 0, 0, 0.1328], ["O", "6c", 0, 0, 0.3831]], "relaxed_in": "r²SCAN+U (U = 1 eV on Np)", "starting_structure": "a calculated one, made by putting other elements into a structure from the Materials Project or the Crystallography Open Database and relaxing it with the learned potential PET-OMat"}, "ground_state": {"method": "r²SCAN+U", "program": "dft", "energy_above_hull_meV_per_atom": 0, "magnetic_order": "ferromagnetic"}, "notes_on_the_results": {"notes": ["At Eu the calculation gives a quadrupole coupling eQVzz of −3.61 mm/s, from Vzz = −2.87 at 22° to its shortest bond (to O) and η = 0.47, with Vzz in 10²¹ V/m².", "No quadrupole coupling is given as a value, since the f shell isn't half full, and this calculation can't be relied on for which of its orbitals are filled.", "No hyperfine field is given, since in our tests at Eu and Gd its contact part was 3 to 8 times the whole measured field.", "The remaining notes are on the crystal's structure and ground state.", "Its Eu has a moment of about 6 μB, which marks it as trivalent, or nearly so. The real trivalent ion has no moment in its ground state, since its orbital moment, which is left out here, cancels its spin. r²SCAN+U also puts its one empty majority-spin 4f level at or just above the Fermi level, which closes any real gap or makes it far too narrow.", "The gap depends on the magnetic order: on the k-points of the final runs in r²SCAN+U, an order with opposed spins at +4.3 meV per Eu or Np atom has a gap of about 0.3 eV, where the given order has none.", "An order of the f orbitals strains the crystal by up to 1.4% and shifts atoms by up to 0.02 Å, which is averaged out in the structure that is given.", "The electrons with a U may settle in several states, and this is the lowest that a search found in this cell. An order of f orbitals can distort a crystal far more here than it really does.", "r²SCAN puts europium's filled 4f states too high, which often closes a gap, and then makes its magnetic order unreliable. In that functional the crystal's electrons nearly fill whole bands, so the real one may well be a semiconductor.", "Spin–orbit coupling takes the ground state's density of states at the Fermi level from 0.21 to 0.26 per eV per atom."]}, "run_times": {"this_property": ["r²SCAN single point (6 atoms, 108 k-points, spin-polarised): 42 s on 4 vCPUs (Intel Xeon).", "r²SCAN single point (6 atoms, 1,183 k-points, spin-polarised): 43 s on 16 vCPUs (AMD EPYC).", "r²SCAN single point with electric field gradients, 2 runs (6 atoms, spin-polarised): 1.9 min (2,601 k-points) and 2.5 min (5,324 k-points) on 16 vCPUs (AMD EPYC).", "Together these used 84 vCPU-minutes."]}}